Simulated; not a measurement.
{"formula": "Ag2Cu2O3", "space_group": "I4_1/amd", "property": "phonon spectrum", "method": {"name": "harmonic phonons by finite displacements in r²SCAN", "program": "The DFT code for the forces and phonopy 4.13 for the interpolation, with our own scripts for the force constants and sums", "known_error": "In our tests of r²SCAN on magnetic insulators, mostly with a U, the highest optical frequency at Γ, without any longitudinal shift, was typically 1% from the measured one and at worst 35% (17 crystals), and the entropy, which lacks the spins' part, up to 22% too low (4)."}, "notes": ["The force constants are from frozen waves at 5 distinct wavevectors, on a superlattice that is at least 11 Å across.", "Its magnetic state has less symmetry than its space group, as has any distortion that comes with it, which can split modes, and where it makes two kinds of one named point, the softer is listed.", "The LO–TO splitting is from Born charges and ε∞ found by perturbation theory with PBEsol+U, on the crystal as relaxed in PBEsol+U, with a U of 7 eV on Cu, so the longitudinal modes and the highest frequency are less sure than the rest.", "The optical frequencies at Γ are without the shift of the longitudinal modes.", "The sums over the modes are given whether or not the crystal survives to each temperature, and leave out anharmonicity, thermal expansion and the spins' part.", "An instability between the calculated wavevectors could be missed, as could a weak one to a uniform strain.", "The Debye temperature is that of a Debye spectrum with the same mean frequency, and can lie far from the usual one, which rests on the sound waves.", "The dispersion's lines are in the reciprocal axes of the conventional cell, and run from Γ up to the wave that doubles the primitive cell. A point with * is interpolated, which is least sure for the lowest branches, and can make a real mode imaginary. At ζ = 0 the longitudinal modes have their shift for that direction. The moments make some equivalent directions unlike. Each line is only one of those, and its indices don't say which.", "Wavevectors q are in the reciprocal axes of the conventional cell.", "The remaining notes are on the crystal's structure and ground state.", "r²SCAN binds monovalent Cu in oxides too weakly against divalent Cu and the metal, by about 0.1 eV for each Cu atom in our test against measurement. So it makes Cu₂O unstable against CuO and Cu, though the real one is stable.", "r²SCAN can choose the wrong magnetic order, or give one to a crystal that really has none."], "caution": "The crystal's structure or ground state is in some doubt; see the notes after the results.", "structure": {"origin_choice": 2, "cell": {"a": 5.871, "c": 10.718}, "sites": [["Ag", "8c", 0, 0, 0], ["Cu", "8d", 0, 0, 0.5], ["O", "4b", 0, 0.25, 0.375], ["O", "8e", 0, 0.25, 0.1372]], "relaxed_in": "r²SCAN", "starting_structure": "a measured one from the Crystallography Open Database"}, "values": {"has_imaginary_modes": false, "highest_frequency_cm-1": 652, "optical_frequencies_at_gamma_cm-1": [38, 40, 69, 73, 75, 79, 79, 95, 96, 100, 134, 139, 159, 159, 159, 200, 202, 203, 286, 300, 310, 319, 327, 362, 365, 392, 404, 426, 472, 479, 480, 485, 518, 545, 550, 550, 601, 624, 641], "highest_longitudinal_frequency_at_gamma_cm-1": 652, "frequencies_at_zone_boundary_cm-1": {"q = (0, 0, 1)": [23, 23, 49, 49, 67, 67, 70, 70, 72, 72, 79, 79, 137, 137, 147, 150, 169, 170, 188, 191, 204, 204, 299, 301, 332, 346, 388, 400, 402, 408, 456, 456, 469, 481, 497, 505, 529, 530, 594, 598, 627, 632], "q = (1/2, 0, 1/2)": [29, 37, 53, 58, 65, 67, 75, 79, 80, 81, 87, 120, 132, 142, 143, 149, 154, 163, 196, 198, 208, 253, 256, 307, 326, 368, 377, 390, 408, 418, 448, 456, 468, 476, 489, 520, 529, 540, 584, 593, 618, 630], "q = (1/2, 1/2, 0)": [56, 56, 60, 61, 72, 72, 76, 76, 84, 85, 106, 106, 125, 126, 149, 150, 178, 183, 225, 225, 227, 229, 231, 233, 362, 376, 386, 404, 420, 422, 440, 441, 463, 470, 512, 513, 520, 524, 587, 592, 614, 620]}, "dispersion_cm-1": {"(ζ, 0, 0)": {"ζ = 0": [0, 0, 0, 38, 41, 69, 73, 75, 79, 80, 95, 96, 100, 134, 139, 159, 159, 160, 200, 202, 203, 286, 300, 311, 319, 327, 362, 365, 392, 409, 431, 472, 479, 483, 501, 518, 545, 550, 567, 601, 624, 641], "ζ = 1/2*": [22, 39, 42, 65, 68, 70, 71, 75, 77, 81, 89, 113, 127, 137, 147, 153, 154, 176, 196, 199, 220, 240, 253, 306, 322, 371, 383, 385, 411, 419, 437, 459, 470, 486, 491, 514, 528, 540, 573, 608, 613, 630], "ζ = 1": [23, 23, 49, 49, 67, 67, 70, 70, 72, 72, 79, 79, 137, 137, 147, 150, 169, 170, 188, 191, 204, 204, 299, 301, 332, 346, 388, 400, 402, 408, 456, 456, 469, 481, 497, 505, 529, 530, 594, 598, 627, 632]}, "(ζ, ζ, 0)": {"ζ = 0": [0, 0, 0, 38, 41, 69, 73, 75, 79, 80, 95, 96, 100, 134, 139, 159, 159, 160, 200, 202, 203, 286, 300, 311, 319, 327, 362, 365, 392, 404, 434, 472, 480, 481, 502, 518, 545, 550, 568, 601, 624, 641], "ζ = 1/4*": [25, 46, 51, 54, 66, 70, 73, 75, 84, 87, 94, 118, 121, 126, 136, 156, 159, 171, 191, 194, 209, 264, 288, 295, 326, 344, 384, 392, 393, 419, 425, 465, 478, 481, 496, 511, 537, 549, 565, 605, 615, 633], "ζ = 1/2": [56, 56, 60, 61, 72, 72, 76, 76, 84, 85, 106, 106, 125, 126, 149, 150, 178, 183, 225, 225, 227, 229, 231, 233, 362, 376, 386, 404, 420, 422, 440, 441, 463, 470, 512, 513, 520, 524, 587, 592, 614, 620]}, "(0, 0, ζ)": {"ζ = 0": [0, 0, 0, 38, 40, 69, 73, 75, 79, 79, 95, 96, 100, 134, 139, 159, 159, 159, 200, 203, 203, 286, 300, 310, 319, 327, 362, 365, 392, 404, 426, 472, 479, 480, 485, 544, 545, 550, 550, 602, 624, 652], "ζ = 1/2*": [16, 17, 39, 41, 70, 73, 73, 74, 74, 74, 88, 88, 124, 141, 142, 145, 146, 156, 194, 197, 198, 265, 305, 314, 318, 330, 374, 375, 404, 422, 426, 468, 470, 484, 492, 506, 542, 542, 589, 592, 632, 638], "ζ = 1": [23, 23, 49, 49, 67, 67, 70, 70, 72, 72, 79, 79, 137, 137, 147, 150, 169, 170, 188, 191, 204, 204, 299, 301, 332, 346, 388, 400, 402, 408, 456, 456, 469, 481, 497, 505, 529, 530, 594, 598, 627, 632]}}, "density_of_states": {"bin_width_cm-1": 40, "percent_of_modes": [2, 19, 7, 12, 6, 4, 4, 3, 3, 6, 6, 7, 7, 5, 4, 6, 0]}, "mean_frequency_cm-1": 280, "mean_frequency_by_element_cm-1": {"Ag": 106, "Cu": 213, "O": 442}, "debye_temperature_of_the_mean_frequency_K": 538, "widest_gap_cm-1": 0, "zero_point_energy_meV_per_atom": 52.1, "vibrational_free_energy_meV_per_atom": {"50 K": 51, "100 K": 48, "200 K": 32, "298 K": 8, "600 K": -105, "1000 K": -312}, "vibrational_entropy_J_per_K_mol_atoms": {"50 K": 4.0, "100 K": 10.0, "200 K": 19.9, "298 K": 27.6, "600 K": 43.2, "1000 K": 55.5}, "isochoric_heat_capacity_J_per_K_mol_atoms": {"50 K": 6.3, "100 K": 11.2, "200 K": 17.4, "298 K": 20.6, "600 K": 23.7, "1000 K": 24.5}, "isochoric_specific_heat_at_298_K_J_per_g_K": 0.369, "mean_on_site_force_constant_N_per_m": {"Ag": 136, "Cu": 224, "O": 201}, "rms_displacement_along_one_axis_at_298_K_Å": {"Ag": 0.134, "Cu": 0.096, "O": 0.109}, "rms_displacement_along_one_axis_at_0_K_Å": {"Ag": 0.047, "Cu": 0.042, "O": 0.057}, "rms_displacement_by_axis_at_298_K_Å": {"Ag": {"c": 0.135, "perpendicular to c": 0.134}, "Cu": {"c": 0.09, "perpendicular to c": 0.099}, "O": {"c": 0.094, "perpendicular to c": 0.115}}}, "ground_state": {"method": "r²SCAN", "program": "dft", "energy_above_hull_meV_per_atom": 8, "magnetic_order": "antiferromagnetic"}, "notes_on_the_results": {"notes": ["The zone's boundary is listed only where a wave doubles the cell. The softest mode there has 85% of its kinetic energy on Ag, and moves the atoms mostly perpendicular to c. Ag moves furthest.", "The spectrum has no gap wider than 6 cm⁻¹.", "The forces are those of its calculated antiferromagnetic order at 0 K.", "The remaining notes are on the crystal's structure and ground state.", "In its magnetic order, a distortion strains the crystal by up to 1.0% and shifts atoms by up to 0.02 Å, which is averaged out in the structure that is given.", "Without a U, the gap in r²SCAN of a compound with moments on an open d shell can be several times too narrow."]}, "run_times": {"this_property": ["r²SCAN single point, 101 runs (spin-polarised): from 58 s (28 atoms, 144 k-points) to 8.1 min (56 atoms, 72 k-points) on 16 vCPUs, summing to 5.3 h.", "PBEsol+U single point, 2 runs (28 atoms, 32 k-points, spin-polarised): 20 to 23 s each on 4 vCPUs (AMD EPYC).", "PBEsol+U single point (28 atoms, 128 k-points, spin-polarised): 33 s on 16 vCPUs (AMD EPYC).", "PBEsol+U search for the lowest filling of the orbitals (28 atoms, 8 k-points, spin-polarised, light settings): 29 s on 4 vCPUs (AMD EPYC).", "PBEsol+U relaxation (28 atoms, 60 k-points, spin-polarised, 6 steps): 43 s on 16 vCPUs (AMD EPYC).", "PBEsol+U single point with band energies, 2 runs (28 atoms, 128 k-points, spin-polarised): 27 s (bands at 4 k-points) and 64 s (bands at 76 k-points) on 16 vCPUs (AMD EPYC).", "PBEsol+U DFPT permittivity and Born charges with their ground state (28 atoms, 60 k-points, 1,296-point k-mesh for the field's response in a reduced basis, spin-polarised): 19 min on 32 vCPUs (Intel Xeon).", "phonopy, phonon spectrum and thermal properties from given force constants (14 atoms): 7 s on 4 vCPUs (Intel Xeon).", "phonopy, phonon density of states from given force constants (14 atoms): 3 s on 4 vCPUs (Intel Xeon).", "phonopy, phonon dispersion from given force constants (14 atoms): 1 s on 4 vCPUs (Intel Xeon).", "Together these used 95 vCPU-hours."]}}